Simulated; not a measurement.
{"formula": "Rb6Si10O23", "space_group": "Amm2", "property": "Bader charges", "method": {"name": "r²SCAN, with Bader's analysis of the density", "program": "our DFT code", "known_error": "In our tests on over 100 crystals, our DFT code's and VASP's mean charges of an element differed by 0.01 e in the median, and by about 0.3 e at most, in perchlorates, where our DFT code's match a calculation with all the electrons."}, "notes": ["Sites are numbered by element in the order of the structure's list, and are given only where an element's atoms differ by 0.05 e or more.", "A Bader charge is not an oxidation state: in a salt it's usually smaller, and in an alloy it also counts how the atoms share the space.", "Our own script averages the atoms' charges, and gives any maximum of the density on a bond between two like atoms of a non-metal or metalloid to those atoms.", "The remaining notes are on the crystal's structure and ground state.", "The gap in r²SCAN is typically 20 to 30% too narrow, by our tests."], "structure": {"cell": {"a": 8.06, "b": 16.308, "c": 9.344}, "sites": [["Rb", "2a", 0, 0, 0], ["Rb", "2b", 0.5, 0, 0.0076], ["Rb", "4d", 0, 0.1215, 0.6356], ["Rb", "4e", 0.5, 0.1189, 0.6487], ["Si", "4c", 0.1997, 0, 0.3559], ["Si", "8f", 0.1906, 0.1955, 0.9734], ["Si", "8f", 0.3119, 0.1731, 0.2745], ["O", "2a", 0, 0, 0.3256], ["O", "4c", 0.2481, 0, 0.5184], ["O", "4d", 0, 0.1872, 0.0346], ["O", "4e", 0.5, 0.1854, 0.3337], ["O", "8f", 0.1906, 0.2147, 0.3906], ["O", "8f", 0.2493, 0.1208, 0.881], ["O", "8f", 0.2705, 0.077, 0.2582], ["O", "8f", 0.2999, 0.2159, 0.1191]], "relaxed_in": "r²SCAN", "starting_structure": "a measured one from the Crystallography Open Database"}, "values": {"mean_charges_e": {"Rb": 0.89, "Si": 3.33, "O": -1.68}, "charges_of_unlike_sites_e": {"O1": -1.7, "O2": -1.64, "O3": -1.7, "O4": -1.69, "O5": -1.69, "O6": -1.64, "O7": -1.7, "O8": -1.69}, "mean_basin_volumes_Å3": {"Rb": 27.2, "Si": 2.8, "O": 18.3}}, "ground_state": {"method": "r²SCAN", "program": "our DFT code", "energy_above_hull_meV_per_atom": 0, "magnetic_order": "none"}, "run_times": {"this_property": ["Our DFT code, r²SCAN single point with Bader charges (39 atoms, 72 k-points): 34 s on 16 vCPUs (AMD EPYC)."]}}